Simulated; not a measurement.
{"formula": "Y4Ag3Al", "space_group": "Pmm2", "property": "plasma frequency and Fermi velocity", "method": {"name": "r²SCAN", "program": "The DFT code and BoltzTraP2 26.3.1", "known_error": "In our tests on 28 metals, its plasma frequencies missed the measured ones by 13% in the median and were mostly too high, most of all in the magnets Fe and FeSn, at 1.7 and 2.6 times the measured."}, "notes": ["BoltzTraP2 interpolated the bands from 1235 irreducible k-points. The sums over the Fermi surface are at 300 K, without spin–orbit coupling. The plasma frequency is Drude's, unscreened. All electrons are taken to have one mean free path λ, which isn't calculated. Correlations that make electrons heavier are left out.", "These are the figures of the magnetic order that is given, and can change much with that order."], "caution": "The crystal's structure or ground state is in some doubt; see the notes after the results.", "structure": {"cell": {"a": 3.746, "b": 4.687, "c": 11.267}, "sites": [["Y", "1a", 0, 0, 0], ["Y", "1b", 0, 0.5, 0.2986], ["Y", "1c", 0.5, 0, 0.5067], ["Y", "1d", 0.5, 0.5, 0.7916], ["Ag", "1a", 0, 0, 0.725], ["Ag", "1b", 0, 0.5, 0.571], ["Ag", "1c", 0.5, 0, 0.2215], ["Al", "1d", 0.5, 0.5, 0.0743]], "relaxed_in": "r²SCAN", "starting_structure": "a calculated one from the Alexandria database"}, "values": {"plasma_frequency_eV": 2.69, "rms_fermi_velocity_1e5_m_per_s": 2.84, "resistivity_times_mean_free_path_1e-16_ohm_m2": 21.4, "lowest_plasma_frequency_eV": 2.08, "highest_plasma_frequency_eV": 3.36, "resistivity_times_mean_free_path_along_best_axis_1e-16_ohm_m2": 14.1, "resistivity_times_mean_free_path_along_worst_axis_1e-16_ohm_m2": 35.8, "spin_polarisation_of_current_percent": 10}, "ground_state": {"method": "r²SCAN", "program": "dft", "energy_above_hull_meV_per_atom": 42, "magnetic_order": "ferromagnetic", "kind_of_order_is_decided_in_this_method": false}, "notes_on_the_results": {"notes": ["The plasma frequency is 3.36 eV along a, 2.49 along b and 2.08 along c, with a root mean square of 2.69.", "The resistivity times λ is 14.1 × 10⁻¹⁶ Ω m² along a, 24.2 along b and 35.8 along c, with a harmonic mean of 21.4.", "The mean plasma frequency is 2.00 eV for the majority spin and 1.81 eV for the minority spin, which add in squares. In these sums the two spins have 0.40 and 0.46 states per eV and atom, with root-mean-square velocities of 3.09 and 2.61 × 10⁵ m/s. With one relaxation time, the current's spin polarisation is 10%, in favour of the majority spin.", "The remaining notes are on the crystal's structure and ground state.", "Another structure of this formula, one from Alexandria in space group P4/mmm, lies 36 meV per atom below the crystal.", "The magnetic order is undecided, since the lowest states are too close to rank with confidence. DFT often gives a metal weak moments that the real one lacks, so this one's may not be real."]}, "run_times": {"this_property": ["r²SCAN single point with band energies, 8 runs (8 atoms, 480 k-points, spin-polarised): from 33 s (bands at 192 k-points) to 2.3 min (bands at 469 k-points) on 16 vCPUs, summing to 9.4 min.", "BoltzTraP2, band interpolation and Boltzmann transport, 4 runs (8 atoms, 19 bands): from 5 s (80 irreducible k-points) to 12 s (1,235 irreducible k-points) on 4 vCPUs (Intel Xeon), summing to 29 s.", "Together these used 2.5 vCPU-hours."]}}